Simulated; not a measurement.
{"formula": "YZnGa", "space_group": "P6_3/mmc", "property": "Raman spectrum", "method": {"name": "harmonic modes at Γ, from force constants by perturbation theory in r²SCAN", "program": "The DFT code, with our own scripts for the modes and their symmetries", "known_error": "In our tests on 8 metals, half of 23 measured Raman lines were met within 2.1%, but three were 13 to 15% off; none of those crystals had an imaginary mode at Γ."}, "notes": ["The lines' areas aren't calculated.", "The k-points can move a metal's low modes far: in our tests a denser mesh raised one by half in one metal, and made a large imaginary one real in another.", "The remaining notes are on the crystal's structure and ground state.", "A real form can lie above another if it is made at high pressure or temperature. DFT can also misrank two forms, as r²SCAN puts rutile above anatase, and hcp Co above bcc."], "caution": "Some of these results are doubtful; see the notes after them.", "structure": {"cell": {"a": 4.344, "c": 7.376}, "sites": [["Y", "2a", 0, 0, 0], ["Zn", "2c", "1/3", "2/3", 0.25], ["Ga", "2d", "1/3", "2/3", 0.75]], "relaxed_in": "r²SCAN", "starting_structure": "a calculated one from the Materials Project"}, "values": {"lines_allowed_by_symmetry": 2, "strongest_line_cm-1": null, "strongest_line_percent_of_area": null, "strongest_line_efficiency_1e-9_per_cm_per_sr": null, "total_efficiency_1e-9_per_cm_per_sr": null, "lines": [{"frequency_cm-1": 105, "symmetry": "E2g", "kinetic_energy_and_motion": "Zn 51%, Ga 49%"}, {"frequency_cm-1": 226, "symmetry": "E2g", "kinetic_energy_and_motion": "Ga 51%, Zn 49%"}], "optical_modes_by_where_symmetry_allows_them": {"Raman": "2E2g", "infrared": "2A2u + 2E1u", "neither Raman nor infrared": "2B1g + B2u + E2u"}}, "ground_state": {"method": "r²SCAN", "program": "dft", "energy_above_hull_meV_per_atom": 24, "magnetic_order": "none"}, "notes_on_the_results": {"notes": ["In r²SCAN the crystal has no gap, so any laser would be in resonance.", "An imaginary frequency means that in r²SCAN the crystal would distort along that vibration. Moving the atoms along the vibration at 102i cm⁻¹ would lower the space group to P6_3mc.", "An imaginary mode, A2u at 102i cm⁻¹, isn't Raman-active, and so isn't among the lines.", "Its harmonic spectrum, by frozen waves, has a mode of 98i cm⁻¹ at Γ, so the crystal may distort at 0 K, and all of this is for the undistorted structure.", "The remaining notes are on the crystal's structure and ground state.", "The crystal lies 24 meV per atom above another structure of this formula, one built by analogy with a form of ErZnGa, in space group P6_3mc."]}, "run_times": {"this_property": ["r²SCAN DFPT Γ-point phonons with their ground state (6 atoms, 1,008 k-points): 2.2 min on 16 vCPUs (AMD EPYC)."]}}